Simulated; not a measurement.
{"formula": "La3BiS6", "space_group": "Cmc2_1", "property": "relaxed structure and formation energy", "method": {"name": "r²SCAN+rVV10", "program": "dft"}, "notes": ["A learned potential took the relaxation's first steps, and DFT finished it. No distortion of lower symmetry was looked for, except any that an order of spins or orbitals brings, so the crystal may be unstable against one.", "The values with spin–orbit coupling rest on a further run, with no atom moved. All the others leave it out. In our tests on four compounds of Pb, formation energies lay 0.12 eV per atom below measured enthalpies on average without the coupling, and 0.03 below with it.", "The hull is built from a list of measured and predicted phases of these elements, in the same method. Most of those were relaxed by a learned potential and then loosely by DFT, which in a few left the potential's cell as it was.", "Without spin–orbit coupling, which lowers free atoms of Tl, Pb, Bi and Po, the cohesive energy is too high.", "A label such as La1 counts that element's sites, in the structure's order.", "The formation energy is relative to double hcp La, rhombohedral Bi and orthorhombic S₈.", "Without spin–orbit coupling, the gap in r²SCAN+rVV10 of a compound of Pb, Bi or Po can be far wider than the real one, as it is in PbTe and Bi₂Te₃.", "With spin–orbit coupling a gap in r²SCAN+rVV10 is usually too narrow, so it needn't be nearer the real one than the gap without."], "structure": {"cell": {"a": 11.086, "b": 13.918, "c": 7.073}, "sites": [["La", "4a", 0, 0.0988, 0], ["La", "8b", 0.1869, 0.3978, 0.0855], ["Bi", "4a", 0, 0.3251, 0.6048], ["S", "4a", 0, 0.2694, 0.2336], ["S", "4a", 0, 0.4898, 0.8444], ["S", "8b", 0.1662, 0.2376, 0.798], ["S", "8b", 0.164, 0.0259, 0.2904]], "relaxed_in": "r²SCAN+rVV10", "before_relaxation": {"source": "a guess, made by putting other elements into a known structure and scaling its cell", "space_group": "Cmc2_1", "cell": {"a": 11.139, "b": 13.947, "c": 7.124}, "sites": [["La", "4a", 0, 0.1006, 0], ["La", "8b", 0.187, 0.3977, 0.0758], ["Bi", "4a", 0, 0.3264, 0.6079], ["S", "4a", 0, 0.2726, 0.2245], ["S", "4a", 0, 0.4842, 0.8333], ["S", "8b", 0.1625, 0.2409, 0.7833], ["S", "8b", 0.1631, 0.0216, 0.2869]]}}, "values": {"formation_energy_eV_per_atom": -1.97, "energy_above_hull_meV_per_atom": 52, "cohesive_energy_eV_per_atom": 5.34, "band_gap_eV": 1.8, "gap_is_direct": false, "least_direct_gap_eV": 1.9, "density_g_per_cm3": 4.98, "volume_Å3_per_atom": 27.28, "magnetic_order": "none", "formation_energy_with_spin_orbit_eV_per_atom": -1.941, "band_gap_with_spin_orbit_eV": 1.59, "least_direct_gap_with_spin_orbit_eV": 1.69, "dimensions_of_bonding": 3, "is_polar": true, "nearest_neighbours_Å": {"Bi–S": 2.6, "La–S": 2.83}, "neighbours": {"La1 and La2": "7 S at 2.83 to 3.18 Å", "Bi": "5 S at 2.60 to 3.17 Å", "S1 and S3": "1 Bi at 2.60 to 2.74 Å and 3 La at 2.89 to 3.03 Å", "S2": "2 Bi at 2.85 and 3.17 Å and 4 La (2 at 2.97 and 2 at 3.18 Å)", "S4": "4 La (1 at 2.83, 1 at 2.87 and 2 at 2.92 Å)"}, "lowest_mixture_of_other_formulas": [{"formula": "La2S3", "space_group": "Pnma", "share_of_atoms": 0.5, "formation_energy_eV_per_atom": -2.538, "structure_is_from": "the Materials Project"}, {"formula": "LaBiS3", "space_group": "P2_1/m", "share_of_atoms": 0.5, "formation_energy_eV_per_atom": -1.506, "structure_is_by_analogy": true}], "energy_above_that_mixture_meV_per_atom": 52}, "notes_on_the_results": {"notes": ["Through its 7 S, La1 shares edges with 8 La and 1 Bi, and corners with 2 La and 1 Bi. Through its 7 S, La2 shares a face with 1 La, edges with 5 La and 3 Bi, and corners with 5 La and 1 Bi. Through its 5 S, Bi shares edges with 7 La, and corners with 3 La and 2 Bi (Bi–S–Bi 179°).", "Another structure of this formula, one from Alexandria in space group R-3, lies 25 meV per atom above the crystal.", "No moments survive from a start with parallel spins.", "The band gap is indirect, from the zone-boundary point k = (0.5, 0.5, 0) to a point near k = (0, 0, 0.23). The least direct gap lies at a point near k = (0, 0, 0.26). Here k is in the reciprocal axes of the conventional cell."], "on_the_method": {"known_error": "On compounds with a large volume per atom in our tests, it missed measured formation enthalpies by 0.06 eV per atom and volumes by 1.7% on average. Its competing phases and elements may have used any of our builds. Put on one zero, their energies agreed within 0.13 meV per atom in nine of ten, but about one magnetic run in fifty ended in another state."}}, "run_times": {"relaxation_and_ground_state": ["The learned potential PET-MAD, first guess at the structure, which DFT may not use (20 atoms): 17 s on 4 vCPUs (AMD EPYC).", "r²SCAN+rVV10 single point, 2 runs (20 atoms, 16 k-points): 14 s and 28 s (spin-polarised) on 4 vCPUs (AMD EPYC).", "r²SCAN+rVV10 single point (20 atoms, 90 k-points): 14 s on 16 vCPUs (AMD EPYC).", "r²SCAN+rVV10 relaxation (20 atoms, 16 k-points, 7 steps): 14 s on 16 vCPUs (AMD EPYC).", "r²SCAN+rVV10 single point with band energies, 2 runs (20 atoms, 16 k-points): 20 s (bands at 29 k-points) and 26 s (bands at 47 k-points) on 16 vCPUs (AMD EPYC).", "r²SCAN+rVV10 single point with band energies (20 atoms, 16 k-points, bands at 7 k-points): 22 s on 4 vCPUs (AMD EPYC).", "r²SCAN+rVV10+SOC single point with band energies, 2 runs (20 atoms, 16 k-points): 43 s (bands at 13 k-points) and 44 s (with a search for the band edges over many further k-points) on 16 vCPUs (AMD EPYC).", "Together these used 48 vCPU-minutes."]}}